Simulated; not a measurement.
{"formula": "Cr3AlB4", "space_group": "Pmmm", "property": "electric field gradients and quadrupole couplings", "method": {"name": "r²SCAN", "program": "dft", "known_error": "In our tests on 74 crystals, none a known magnet or with a U, 83 quadrupole couplings lay typically 10% from the measured ones, but small ones can be far off, and in four salts with nearly degenerate d orbitals Fe's Mössbauer splittings were mostly 1.6 to 3 times too large."}, "notes": ["The gradients are for atoms at rest. Vzz is the tensor's principal value of largest size. A coupling is the size of eQVzz/h, for the isotope's tabulated quadrupole moment Q (Stone, IAEA, INDC(NDS)-0833, 2021). A site's number counts its element's sites in the structure's order.", "The gradients are those of the magnetic state, whose order, uneven filling of the orbitals or slight distortion can give a site a gradient or an asymmetry that the structure's symmetry forbids. Where it makes a site's atoms differ, the largest is given. An NQR line leaves out the hyperfine field of that order, which would split it.", "The remaining notes are on the crystal's structure and ground state.", "r²SCAN can give a metal moments that are too large, or that the real one lacks, and can choose the wrong order."], "caution": "The crystal's structure or ground state is in some doubt; see the notes after the results.", "values": {"sites": {"Cr1": {"Vzz_1e21_V_per_m2": -1.07, "asymmetry": 0.31, "isotope": "53Cr", "quadrupole_coupling_size_MHz": 3.89, "highest_NQR_line_MHz": 1.98}, "Cr2": {"Vzz_1e21_V_per_m2": 0.81, "asymmetry": 0.45, "isotope": "53Cr", "quadrupole_coupling_size_MHz": 2.94, "highest_NQR_line_MHz": 1.52}, "Al": {"Vzz_1e21_V_per_m2": -0.93, "asymmetry": 0.04, "Vzz_axis": "along c (towards a neighbouring B)", "isotope": "27Al", "quadrupole_coupling_size_MHz": 3.31, "highest_NQR_line_MHz": 0.992}, "B1": {"Vzz_1e21_V_per_m2": 0.44, "asymmetry": 0.7, "isotope": "11B", "quadrupole_coupling_size_MHz": 0.436, "highest_NQR_line_MHz": 0.235}, "B2": {"Vzz_1e21_V_per_m2": -0.15, "asymmetry": 0.19, "isotope": "11B", "quadrupole_coupling_size_MHz": 0.146, "highest_NQR_line_MHz": 0.073}}}, "structure": {"cell": {"a": 2.971, "b": 2.923, "c": 8.041}, "sites": [["Cr", "1a", 0, 0, 0], ["Cr", "2r", 0, 0.5, 0.2988], ["Al", "1d", 0.5, 0, 0.5], ["B", "2s", 0.5, 0, 0.2226], ["B", "2t", 0.5, 0.5, 0.1074]], "relaxed_in": "r²SCAN", "starting_structure": "a measured one from the Crystallography Open Database"}, "ground_state": {"method": "r²SCAN", "program": "dft", "energy_above_hull_meV_per_atom": 0, "magnetic_order": "antiferromagnetic", "kind_of_order_is_decided_in_this_method": false}, "notes_on_the_results": {"notes": ["By Löwdin's projections, Al's p orbital along the axis of Vzz holds 0.65 electrons, and the two across it 0.74 each on average. These counts move charge from anions to cations, so they compare only between sites with like neighbours, and to about 0.03 electron. So small an imbalance says little about the gradient.", "At Cr1, Cr2, B1 and B2, a coarser mesh of k-points may change the gradient by up to a quarter, or by 0.04 × 10²¹ V/m² where it is small.", "The remaining notes are on the crystal's structure and ground state.", "The magnetic order is undecided, since the lowest states are too close to rank with confidence.", "In its magnetic order, a distortion shifts atoms by up to 0.02 Å, which is averaged out in the structure that is given."]}, "run_times": {"this_property": ["r²SCAN single point with electric field gradients, 2 runs (16 atoms, spin-polarised): 66 s (594 k-points) and 1.8 min (1,344 k-points) on 16 vCPUs (AMD EPYC).", "r²SCAN single point (16 atoms, 720 k-points, spin-polarised): 96 s on 16 vCPUs (AMD EPYC).", "Together these used 71 vCPU-minutes."]}}